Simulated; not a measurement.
{"step": "Mo((CH3)3CN)2(N(CH3)2)2* → Mo((CH3)3CN)2(N(CH3)2)* + N(CH3)2*", "face": "Mo(321)", "about": "Part of a network of reactions for the thermal atomic layer deposition of Mo on itself. The slab was cut from the crystal at rev-vdW-DF2's lattice (a = 3.149 Å), and is 8.2 Å thick, with its lowest 45% of atoms held. It has narrow (110) terraces, between close-packed steps. In rev-vdW-DF2's tests of this slab with Cl, CO and an adatom, a finer k-mesh than the energies' moved an energy of adsorption by up to 0.02 eV (0.9%), a wider cell (where the site was the same) by 0.010 eV (0.5%), and more held layers by 0.007 eV (0.4%), where the percentages are of those energies' mean size.", "method": "Plane-wave PAW DFT in our DFT code. rev-vdW-DF2 made the structures and vibrations, from starts that learned potentials proposed, and r²SCAN+rVV10, optB88-vdW and RPBE are single points on those structures. optB88-vdW is close kin to rev-vdW-DF2, so their agreement shows little, and RPBE has no dispersion, so it binds large fragments too weakly. A star marks what is adsorbed. Each fragment is alone in its cell on a clean face, where a film that grows is crowded and rough. Energies are electronic, with no zero-point energy unless they say so. The slab is Mo99, with its lowest 45 atoms held, in a cell of 1.67 nm² by 27.5 Å, with a dipole correction. Its k-mesh is 2×2 shifted for structures and 2×2 shifted for energies, which are extrapolated from a Gaussian smearing of 0.2 eV. Each energy had a search for lower electronic states. rev-vdW-DF2's also tested for a magnet, and the other methods have spin only where it found one. Wavenumbers are with the slab held still, so by the reduced mass the stretch of a bond to one of its atoms is too low, by up to about half where that atom is much the lighter. Reactants and products are each at their lowest found, and apart, from runs that aren't among those timed here. For a metal complex that any cycle doses, a whole silane, H2, O2, O3 and N2O, that is only among the forms in which it lands from the gas. Free molecules and solids were relaxed in rev-vdW-DF2 too, in cells and meshes of their own, and each method has one cutoff for them and the slab. Atoms count as bonded within 1.22 times the sum of their covalent radii plus 0.1 Å, and hollows of different stacking aren't told apart.", "search": "The learned potential PET-MAD began 18 scans and 40 guesses with the bonds half made, and refined the lowest, which it also tried at 24 other places. Another learned potential climbed from 32 copies of the lowest tops. A second search began from a low pose of Mo((CH3)3CN)2(N(CH3)2)2* that DFT had relaxed, and DFT also tried pulling that apart. DFT tried 5 of the lowest paths, and a lower one may exist. Moves between sites and conformers are taken to be faster than the step. One calculator jumped between all these structures, which is the likely cause of any warning on its trajectory's energy.", "known_errors": ["Against 15 barriers of small molecules on Ru, Rh, Ir and NiAl, derived from measurements (three are those of functionals that match molecular beams, one of them RPBE), the mean absolute error was 0.41 eV (46% of the mean size) in rev-vdW-DF2, 0.50 (55%) in r²SCAN+rVV10, 0.35 (39%) in optB88-vdW and 0.16 (18%) in RPBE. On average rev-vdW-DF2 put the 7 from the gas 0.56 eV (77%) too low, the 5 splittings on the surface 0.29 eV (31%) too low and the 3 recombinations 0.28 eV (22%) too high. In rev-vdW-DF2, 29 differences between them of over 0.2 eV (0.87 on average) were 58% off, and 86% had the right sign. So rev-vdW-DF2 missed our pass mark (0.2 eV and 25%, with differences under 50% off and 85% right in sign). RPBE met it. Trends between faces are barely tested. No measured case had a halogen, a precursor or a large ligand, or was on Mo or a silicide.", "In all 26 whole reactions that were checked against tabulated enthalpies (of metal halides, carbonyls and RuO₄), all four methods put the way from the gaseous precursor to the film too far uphill, by a mean 1.6 to 1.9 eV a molecule (47% to 57% of the mean size). Their spread doesn't show this error, and how it's shared among the steps is unknown.", "A random 162 steps were searched again on PET-MAD alone, about three times as hard and from another seed. In rev-vdW-DF2 its top was over 0.1 eV lower (about 14% of a typical barrier) in 24, and that much higher in 11. Only 10 of the lower ones were converged saddles that lead to the products, and those were at most 0.5 eV lower.", "As a test of the program alone, VASP made r²SCAN+rVV10 single points on the same structures for 1099 steps of smaller fragments without spin. Its barriers differed from our DFT code's by a mean 0.004 eV (0.6% of their mean size), and by at most 0.03."], "outcome": "On the lowest proposed path DFT found no saddle, and its start relaxed straight to the products. The top is no stationary point: DFT relaxed it with its reacting coordinates held where PET-MAD's path was highest, and with springs on any other bond within the adsorbate that was about to part.", "reaction_energy_eV": {"rev-vdW-DF2": -2.2, "r²SCAN+rVV10": -2.26, "optB88-vdW": -2.2, "RPBE": -2.71, "range": "0.51 eV, 22% of their mean size (0.06 eV without RPBE)", "signs": "agree"}, "in_rev-vdW-DF2": {"apart": {"Mo((CH3)3CN)2(N(CH3)2)2*": "Mo to 5 Mo; N to 1 Mo (×4); C to 1 Mo; H to 1 Mo", "Mo((CH3)3CN)2(N(CH3)2)*": "Mo to 6 Mo; N to 1 Mo (×2); N to 2 Mo", "N(CH3)2*": "N to 2 Mo"}, "along_the_path": {"top": {"eV_against_the_top_on_the_structures_mesh": 0.0, "parting_Mo1–N34_Å": 2.82, "bonded": "Mo to 5 Mo; N to 1 Mo (×4); C to 1 Mo"}, "after": {"eV_against_the_top_on_the_structures_mesh": -0.98, "parting_Mo1–N34_Å": 4.54, "bonded": "Mo to 6 Mo; N to 1 Mo (×3); C to 1 Mo; N to 2 Mo"}}, "at_the_top": {"bonds_to_the_slab_Å": {"Mo1–Mo(s)": [2.76, 2.89, 2.92, 2.94, 3.11], "N15–Mo(s)": [2.04], "N29–Mo(s)": [1.97], "C30–Mo(s)": [2.56], "N34–Mo(s)": [2.07], "N43–Mo(s)": [2.19]}, "own_bonds_Å": {"C2–C6": 1.55, "C6–C7": 1.54, "C6–C11": 1.54, "Mo1–N15": 1.99, "C6–N15": 1.49, "C16–C20": 1.55, "C20–C21": 1.55, "C20–C25": 1.54, "Mo1–N29": 2.08, "C20–N29": 1.49, "C30–N34": 1.44, "N34–C35": 1.47, "Mo1–N43": 2.18, "C39–N43": 1.46, "N43–C44": 1.47}, "bader_charge_e": -1.66, "bader_charges_e": {"Mo1": 1.16, "C2": -0.01, "C6": 0.35, "C7": 0.01, "C11": 0.02, "N15": -1.12, "C16": 0.01, "C20": 0.36, "C21": -0.04, "C25": 0.02, "N29": -1.16, "C30": 0.26, "N34": -1.08, "C35": 0.3, "C39": 0.25, "N43": -1.09, "C44": 0.3}, "work_function_eV": {"clean": 4.46, "with_it": 3.35}, "d_band_centre_of_the_bonded_atoms_when_clean_eV": -0.18, "largest_move_of_a_slab_atom_Å": 0.3, "structure_Å": "Mo1 0.00 0.00 1.23; C2 -4.03 -0.46 2.52; H3 -4.85 0.18 2.14; H4 -3.88 -1.24 1.76; H5 -4.37 -0.93 3.45; C6 -2.76 0.40 2.75; C7 -1.92 -0.13 3.93; H8 -1.10 0.58 4.14; H9 -2.54 -0.20 4.84; H10 -1.48 -1.10 3.71; C11 -3.28 1.79 3.17; H12 -2.52 2.42 3.64; H13 -3.69 2.35 2.30; H14 -4.10 1.66 3.89; N15 -1.92 0.43 1.51; C16 3.12 -2.04 3.64; H17 2.31 -2.54 4.18; H18 3.44 -2.68 2.80; H19 3.96 -1.93 4.33; C20 2.70 -0.64 3.12; C21 4.05 0.03 2.74; H22 3.93 0.95 2.14; H23 4.64 0.30 3.63; H24 4.67 -0.73 2.20; C25 2.00 0.09 4.28; H26 2.66 0.14 5.16; H27 1.70 1.10 4.01; H28 1.10 -0.47 4.57; N29 1.82 -0.70 1.92; C30 -2.13 -3.06 2.23; H31 -2.53 -2.76 3.22; H32 -2.84 -2.65 1.47; H33 -2.19 -4.19 2.25; N34 -0.78 -2.61 1.96; C35 0.11 -3.21 2.96; H36 -0.01 -2.73 3.95; H37 -0.11 -4.29 3.08; H38 1.15 -3.11 2.65; C39 2.00 2.48 1.74; H40 2.68 1.87 1.14; H41 2.11 3.58 1.47; H42 2.31 2.46 2.80; N43 0.61 2.07 1.53; C44 -0.22 2.87 2.43; H45 -0.12 2.55 3.48; H46 -1.27 2.79 2.14; H47 0.09 3.94 2.38; Mo(s) -0.26 -0.71 -1.43; Mo(s) -2.26 0.88 -0.44; Mo(s) 0.11 2.27 -0.60; Mo(s) -0.04 -2.87 0.04; Mo(s) 2.26 -1.46 0.16; Mo(s) -2.45 -4.25 -0.01"}}, "notes": ["Whatever has over nine atoms other than H is in a wider cell than the rest. Each energy is taken against its own cell's clean slab.", "Another path has a saddle in rev-vdW-DF2, at +0.34 eV from this top."], "run_times": ["a search for a fragment's poses with the learned potential PET-MAD (146 atoms): 4,624 s on 16 vCPUs (Intel Xeon).", "a search for a step's saddles with the learned potential PET-MAD, 2 runs (146 atoms): 1,384 to 2,675 s each on 16 vCPUs (AMD EPYC, AMD EPYC 9755).", "rev-vdW-DF2 search for a saddle and its ends in our DFT code, with the learned potential PET-MAD choosing the steps, 3 runs (146 atoms): 5,068 to 10,151 s each on 16 vCPUs (AMD EPYC 9755, Intel Xeon).", "rev-vdW-DF2 relaxation of a slab in our DFT code (99 atoms): 82 s on 16 vCPUs (AMD EPYC).", "rev-vdW-DF2 single point on a slab in our DFT code, with a search for lower electronic states, 3 runs (99 to 146 atoms): 55 to 1,850 s each on 16 vCPUs (AMD EPYC, AMD EPYC 9755).", "r²SCAN+rVV10 single point on a slab in our DFT code, with a search for lower electronic states, 2 runs (99 to 146 atoms): 239 to 907 s each on 16 vCPUs (AMD EPYC, AMD EPYC 9755).", "optB88-vdW single point on a slab in our DFT code, with a search for lower electronic states, 2 runs (99 to 146 atoms): 105 to 211 s each on 16 vCPUs (AMD EPYC, AMD EPYC 9755).", "RPBE single point on a slab in our DFT code, with a search for lower electronic states, 2 runs (99 to 146 atoms): 40 to 296 s each on 16 vCPUs (AMD EPYC, AMD EPYC 9755).", "searches for saddles and their ends with a learned potential, and not DFT (146 atoms): 32 s on one shared H100.", "rev-vdW-DF2 force constants of an adsorbate by finite differences in our DFT code, 8 runs (146 atoms): 2,977 to 3,575 s each on 16 vCPUs (AMD EPYC 9755)."]}